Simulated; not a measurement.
{"formula": "La2Pt4InSb3", "space_group": "P-4m2", "property": "band gap", "method": {"name": "HSE06, without phonons or spin–orbit coupling, but for the values that name the coupling", "program": "dft", "known_error": "In our tests HSE06 closed several narrow gaps, of up to 0.3 eV, and an optical one of 0.75 eV. A zero can also be false where the real crystal has a lower symmetry."}, "structure": {"cell": {"a": 4.584, "c": 10.816}, "sites": [["La", "2g", 0, 0.5, 0.2359], ["Pt", "1a", 0, 0, 0], ["Pt", "1b", 0.5, 0.5, 0], ["Pt", "2g", 0, 0.5, 0.6311], ["In", "1c", 0.5, 0.5, 0.5], ["Sb", "1d", 0, 0, 0.5], ["Sb", "2g", 0, 0.5, 0.8708]], "relaxed_in": "r²SCAN", "starting_structure": "a calculated one from the Alexandria database"}, "values": {"band_gap_eV": 0.0, "band_gap_with_spin_orbit_eV": 0.0}, "ground_state": {"method": "r²SCAN", "program": "dft", "energy_above_hull_meV_per_atom": 35, "band_gap_eV": 0.0, "band_gap_with_spin_orbit_eV": 0.0, "magnetic_order": "none"}, "notes_on_the_results": {"notes": ["When HSE06 is made self-consistent with spin–orbit coupling, there is still no gap."]}, "run_times": {"this_property": ["HSE06 single point with band energies (10 atoms, 72 k-points, bands at 8 k-points): 37 s on 16 vCPUs (AMD EPYC).", "r²SCAN+SOC single point with band energies (10 atoms, 147 k-points, with a search for the band edges over many further k-points): 50 s on 16 vCPUs (AMD EPYC).", "HSE06+SOC single point with band energies (10 atoms, 72 k-points, bands at 3 k-points): 2.9 min on 32 vCPUs (AMD EPYC).", "Together these used 1.9 vCPU-hours."]}}